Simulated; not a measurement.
{"formula": "Ca2GaGeP", "space_group": "P2_1/m", "property": "band gap under pressure", "method": {"name": "r²SCAN+rVV10, from cells of slightly less and more volume with the shape and atoms relaxed, at 0 K", "program": "dft", "known_error": "In our tests of r²SCAN on nine mostly stiff crystals without moments, the gap's dE/d ln V was on average 1.0 eV from the measured one and its dE/dP 7 meV per GPa, though a soft crystal's error per GPa can be many times that."}, "caution": "The crystal's structure or ground state is in some doubt; see the notes after the results.", "structure": {"cell": {"a": 7.187, "b": 4.098, "c": 8.721, "beta": 106.81}, "sites": [["Ca", "2e", 0.1724, 0.25, 0.3989], ["Ca", "2e", 0.229, 0.25, 0.969], ["Ga", "2e", 0.4988, 0.25, 0.7282], ["Ge", "2e", 0.6996, 0.25, 0.3042], ["P", "2e", 0.8285, 0.25, 0.8225]], "relaxed_in": "r²SCAN+rVV10", "starting_structure": "a calculated one from the Alexandria database"}, "values": {"gap_slope_with_pressure_meV_per_GPa": null, "gap_slope_with_log_volume_eV": null, "least_direct_gap_slope_with_log_volume_eV": null, "hydrostatic_bulk_modulus_GPa": 41.1}, "ground_state": {"method": "r²SCAN+rVV10", "program": "dft", "energy_above_hull_meV_per_atom": 70, "band_gap_eV": 0.06, "magnetic_order": "none"}, "notes_on_the_results": {"notes": ["With 1% less and more volume (steps of 0.01 in ln V), and the shape and atoms relaxed, the pressure changes by +0.42 and −0.40 GPa, which is a bulk modulus of 41.1 GPa. Each 1% of volume changes a by 0.38%, b by 0.19% and c by 0.51%, and the angles too.", "The r²SCAN+rVV10 gap falls under 0.05 eV, which counts as none, when squeezed, so no slope is given. From the squeezed cell to the stretched one, the conduction bands begin 0.044, 0.060 and 0.076 eV above the top of the valence bands.", "The remaining notes are on the crystal's structure and ground state.", "In r²SCAN+rVV10, a gap as narrow as this crystal's is often half the real one, or less."]}, "run_times": {"this_property": ["r²SCAN+rVV10 relaxation in a fixed cell, 9 runs (10 atoms, 168 k-points): from 7 s (1 step) to 22 s (5 steps) on 16 vCPUs (AMD EPYC), summing to 2.1 min.", "r²SCAN+rVV10 single point with band energies, 3 runs (10 atoms): from 10 s (96 k-points, bands at 156 k-points) to 15 s (168 k-points, bands at 267 k-points) on 16 vCPUs (AMD EPYC), summing to 38 s.", "Together these used 44 vCPU-minutes."]}}